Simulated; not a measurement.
{"formula": "AgCuCdSiSe4", "space_group": "I-4", "property": "point defect", "of": {"defect": "Ag vacancy"}, "method": {"name": "r²SCAN supercell at one k-point, searched from several starting structures in PBEsol, corrected for its size, and set against HSE06's band edges", "program": "VASP 6.6.1, with our DFT code for the band edges and the permittivity, and pydefect 0.10.1 for the correction"}, "notes": ["Charges from +1 to −1 were calculated, in a supercell of 48 atoms whose images lie 10.8 Å apart. There, at one mean-value k-point, away from Γ, VASP relaxed six defect structures with PBEsol, and then, with r²SCAN, the best at each charge that the defect held. A relaxation stops, often at its first step in the second functional, once it is predicted to gain under 4 meV more in the first or 8 meV in the second, and that gain is counted. One that runs out of steps may have up to 50 meV left. The size correction (after Kumagai and Oba) uses a static permittivity of 10.1 to 11.6 by axis.", "The remaining notes are on the crystal's structure and ground state.", "r²SCAN puts Cu's and Ag's filled d levels too high, so such a compound's gap is typically 0.6 to 1.1 eV too narrow, and can close."], "structure": {"cell": {"a": 5.832, "c": 11.269}, "sites": [["Ag", "2a", 0, 0, 0], ["Cu", "2b", 0, 0, 0.5], ["Cd", "2c", 0, 0.5, 0.25], ["Si", "2d", 0, 0.5, 0.75], ["Se", "8g", 0.2054, 0.2622, 0.6265]], "relaxed_in": "r²SCAN", "starting_structure": "a calculated one from the Open Quantum Materials Database"}, "values": {"host_band_gap_eV": 1.37, "stable_charges": [0, -1], "transition_levels": [{"charges": "0/-1", "above_valence_band_eV": 0.07, "below_conduction_band_eV": 1.3, "kind": "shallow acceptor"}], "formation_energy_with_fermi_level_at_valence_band_top_eV": {"0": 0.88, "-1": 0.96}, "formation_energy_with_fermi_level_in_mid_gap_eV": 0.27, "growth_for_these_energies": {"favours_the_defect": "most", "chemical_potentials_from_elements_at_0_K_eV": {"Ag": 0.0}, "in_equilibrium_with": ["the phases into which the crystal would decompose, in its place", "elemental Ag"]}}, "ground_state": {"method": "r²SCAN", "program": "our DFT code", "energy_above_hull_meV_per_atom": 12, "magnetic_order": "none"}, "notes_on_the_results": {"notes": ["Aligned by the mean electrostatic potential, HSE06's valence-band top lies 0.55 eV below r²SCAN's, and its conduction-band bottom 0.17 eV above r²SCAN's, whose gap is 0.66 eV with the supercell's settings. Unless it is said below, a deep level stays put while those edges move, so its depth changes by that edge's shift.", "The level (0/−1) is shallow: no deeper state of its hole was found by a search that began in PBEsol, and a hydrogen-like model with a calculated band mass of 0.66 free-electron masses binds it by roughly 0.073 eV.", "At a charge of −1, its 4 nearest Se (at first 2.63 Å away) move about 0.2 Å inwards.", "These energies put the crystal 12 meV per atom above its competing phases of other formulas, which is within the functional's error, so it is taken as level with them, which narrows the chemical potentials' range or fixes them.", "With the Fermi level less than 0.42 eV below the conduction-band bottom its energy is below zero, so it would form until it had pushed the Fermi level back."], "on_the_method": {"known_error": "This sort of defect wasn't checked systematically, but donors' levels deeper than 0.1 eV were 0.4 eV from measured ones on average, and anion vacancies' 0.6 eV; formation energies were 0.5 eV off for Schottky and Frenkel pairs, nearly all in halides, and a like calculation of neutral oxygen vacancies was 0.8 eV off."}}, "run_times": {"this_property": ["Our DFT code, r²SCAN single point (8 atoms, 4×4×4 k-mesh): 8 s on 4 vCPUs (AMD EPYC).", "Our DFT code, HSE06 single point with band energies (8 atoms, 75 k-points, bands at 1 k-point): 58 s on 16 vCPUs (AMD EPYC).", "Our DFT code, r²SCAN single point with band energies (8 atoms, 5×5×5 k-mesh, bands at 4 k-points): 15 s on 4 vCPUs (AMD EPYC).", "Our DFT code, r²SCAN DFPT Γ-point phonons, permittivity and Born charges with their ground state (8 atoms, 200 k-points, further k-points of its own for the field's response): 75 s on 16 vCPUs (AMD EPYC).", "pydefect, finite-size charge corrections, 5 runs: 2 to 3 s each on 4 vCPUs (AMD EPYC), summing to 13 s.", "Its runs, timed or not, include those on the perfect crystal, and any on an element, but not those behind its hull of competing phases."]}}